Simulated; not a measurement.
{"series": "Ions by the loss of X from RuH2X, in the gas", "what_changes": "the ligand X", "about": "These values are gathered from the members' own records, and the series may have further members that aren't given here. A pair of members is compared in the methods that have both. The methods disagree on it if two put it in opposite orders, each by more than any stated margin, and it's otherwise too close to tell if one is within that margin. Signs are counted likewise. A percentage is null where the mean size is within the margin. Agreement between methods doesn't show that they're right.", "quantities": [{"quantity": "the threshold at 0 K of dissociative attachment, with the electron on what is lost, in eV", "methods_and_checks": ["A threshold is the least energy that an electron has to bring for the parts at rest, with no barrier or resonance calculated, and a negative one means that the step gives out energy. Single points in PySCF, in a triple-zeta basis with diffuse functions (quadruple zeta for CCSD(T)), on ωB97X-D3(BJ) structures, with a shared spin–orbit shift and, unless the value is vertical, zero-point energy. A member may never have been made. Each ion has the lowest form that any start reached. Other isomers weren't searched for, and may lie lower. Thresholds of attachment aren't checked against measurements."], "members": [{"member": "e⁻ + RuH3 → RuH2 + H⁻ (X = H)", "ωB97M-V": 1.74, "PBE0-D3(BJ)": 1.84, "r²SCAN-D4": 1.95, "B2GP-PLYP-D3(BJ)": 1.95, "CCSD(T)": 1.85}, {"member": "e⁻ + RuH2F → RuH2 + F⁻ (X = F)", "note": "The methods disagree on the spin of RuH2F: in CCSD(T) the quartet, at the anion's structure, is 0.06 eV below the relaxed doublet that is given, in electronic energy. One start of RuH2F rearranged or fell apart, and ended 0.3 eV lower in the search's def2-SVP. The values are for the intact form.", "ωB97M-V": 0.86, "PBE0-D3(BJ)": 0.84, "r²SCAN-D4": 1.07, "B2GP-PLYP-D3(BJ)": 0.75, "CCSD(T)": 0.82}, {"member": "e⁻ + RuH2Cl → RuH2 + Cl⁻ (X = Cl)", "note": "One start of RuH2Cl rearranged or fell apart, and ended 0.3 eV lower in the search's def2-SVP. The values are for the intact form.", "ωB97M-V": -0.19, "PBE0-D3(BJ)": -0.14, "r²SCAN-D4": -0.01, "B2GP-PLYP-D3(BJ)": -0.1, "CCSD(T)": -0.12}], "agreement": {"margin": 0.05, "all methods": {"on_each_member's_sign": {"agree": 2, "disagree": 0, "too_close_to_tell": 1}, "on_each_pair's_order": {"agree": 3, "disagree": 0}}, "PBE0-D3(BJ) against ωB97M-V": {"on_each_member's_sign": {"agree": 3, "disagree": 0}, "on_each_pair's_order": {"agree": 3, "disagree": 0}, "mean_difference": 0.0433, "mean_absolute_difference_as_percent_of_the_mean_size": 6.1, "mean_absolute_difference_in_changes_between_members_as_percent_of_their_mean_size": 6.2}, "r²SCAN-D4 against ωB97M-V": {"on_each_member's_sign": {"agree": 2, "disagree": 0, "too_close_to_tell": 1}, "on_each_pair's_order": {"agree": 3, "disagree": 0}, "mean_difference": 0.2, "mean_absolute_difference_as_percent_of_the_mean_size": 21.5, "mean_absolute_difference_in_changes_between_members_as_percent_of_their_mean_size": 1.6}, "B2GP-PLYP-D3(BJ) against ωB97M-V": {"on_each_member's_sign": {"agree": 3, "disagree": 0}, "on_each_pair's_order": {"agree": 3, "disagree": 0}, "mean_difference": 0.0633, "mean_absolute_difference_as_percent_of_the_mean_size": 14.7, "mean_absolute_difference_in_changes_between_members_as_percent_of_their_mean_size": 16.6}, "CCSD(T) against ωB97M-V": {"on_each_member's_sign": {"agree": 3, "disagree": 0}, "on_each_pair's_order": {"agree": 3, "disagree": 0}, "mean_difference": 0.0467, "mean_absolute_difference_as_percent_of_the_mean_size": 7.9, "mean_absolute_difference_in_changes_between_members_as_percent_of_their_mean_size": 7.8}}}, {"quantity": "the threshold at 0 K of dissociative ionisation, in eV", "methods_and_checks": ["A threshold is the least energy that an electron has to bring for the parts at rest, with no barrier or resonance calculated, and a negative one means that the step gives out energy. Single points in PySCF, in a triple-zeta basis with diffuse functions (quadruple zeta for CCSD(T)), on ωB97X-D3(BJ) structures, with a shared spin–orbit shift and, unless the value is vertical, zero-point energy. A member may never have been made. Each ion has the lowest form that any start reached. Other isomers weren't searched for, and may lie lower. The check that follows covers only the members that are marked as within it. On 16 measured thresholds of dissociative ionisation (of halomethanes, three hydrides and three carbonyls), ωB97M-V is off by a mean of 0.25 eV (2.1%), which passes the limit of 3% that was set beforehand, as do its trends."], "members": [{"member": "e⁻ + RuH3 → RuH2⁺ (rearranged) + H + 2 e⁻ (X = H)", "note": "RuH2⁺ has 1 new H–H contact at a bonding distance (0.82 Å). So this value isn't comparable with an intact ion's.", "ωB97M-V": 9.82, "PBE0-D3(BJ)": 9.87, "r²SCAN-D4": 10.31, "B2GP-PLYP-D3(BJ)": 9.8, "CCSD(T)": 9.99}, {"member": "e⁻ + RuH2F → RuH2⁺ (rearranged) + F + 2 e⁻ (X = F)", "note": "The methods disagree on the spin of RuH2F: in CCSD(T) the quartet, at the anion's structure, is 0.06 eV below the relaxed doublet that is given, in electronic energy. RuH2⁺ has 1 new H–H contact at a bonding distance (0.82 Å). So this value isn't comparable with an intact ion's. One start of RuH2F rearranged or fell apart, and ended 0.3 eV lower in the search's def2-SVP. The values are for the intact form.", "ωB97M-V": 11.51, "PBE0-D3(BJ)": 11.51, "r²SCAN-D4": 12.04, "B2GP-PLYP-D3(BJ)": 11.45, "CCSD(T)": 11.58}, {"member": "e⁻ + RuH2Cl → RuH2⁺ (rearranged) + Cl + 2 e⁻ (X = Cl)", "note": "RuH2⁺ has 1 new H–H contact at a bonding distance (0.82 Å). So this value isn't comparable with an intact ion's. One start of RuH2Cl rearranged or fell apart, and ended 0.3 eV lower in the search's def2-SVP. The values are for the intact form.", "ωB97M-V": 10.72, "PBE0-D3(BJ)": 10.83, "r²SCAN-D4": 11.25, "B2GP-PLYP-D3(BJ)": 10.75, "CCSD(T)": 10.82}], "agreement": {"margin": 0.05, "all methods": {"on_each_member's_sign": {"agree": 3, "disagree": 0}, "on_each_pair's_order": {"agree": 3, "disagree": 0}}, "PBE0-D3(BJ) against ωB97M-V": {"on_each_member's_sign": {"agree": 3, "disagree": 0}, "on_each_pair's_order": {"agree": 3, "disagree": 0}, "mean_difference": 0.0533, "mean_absolute_difference_as_percent_of_the_mean_size": 0.5, "mean_absolute_difference_in_changes_between_members_as_percent_of_their_mean_size": 6.5}, "r²SCAN-D4 against ωB97M-V": {"on_each_member's_sign": {"agree": 3, "disagree": 0}, "on_each_pair's_order": {"agree": 3, "disagree": 0}, "mean_difference": 0.517, "mean_absolute_difference_as_percent_of_the_mean_size": 4.8, "mean_absolute_difference_in_changes_between_members_as_percent_of_their_mean_size": 2.4}, "B2GP-PLYP-D3(BJ) against ωB97M-V": {"on_each_member's_sign": {"agree": 3, "disagree": 0}, "on_each_pair's_order": {"agree": 3, "disagree": 0}, "mean_difference": -0.0167, "mean_absolute_difference_as_percent_of_the_mean_size": 0.3, "mean_absolute_difference_in_changes_between_members_as_percent_of_their_mean_size": 5.3}, "CCSD(T) against ωB97M-V": {"on_each_member's_sign": {"agree": 3, "disagree": 0}, "on_each_pair's_order": {"agree": 3, "disagree": 0}, "mean_difference": 0.113, "mean_absolute_difference_as_percent_of_the_mean_size": 1.1, "mean_absolute_difference_in_changes_between_members_as_percent_of_their_mean_size": 5.9}}}, {"quantity": "the threshold at 0 K of dissociative attachment, with the electron on what remains, in eV", "methods_and_checks": ["A threshold is the least energy that an electron has to bring for the parts at rest, with no barrier or resonance calculated, and a negative one means that the step gives out energy. Single points in PySCF, in a triple-zeta basis with diffuse functions (quadruple zeta for CCSD(T)), on ωB97X-D3(BJ) structures, with a shared spin–orbit shift and, unless the value is vertical, zero-point energy. A member may never have been made. Each ion has the lowest form that any start reached. Other isomers weren't searched for, and may lie lower. Thresholds of attachment aren't checked against measurements."], "members": [{"member": "e⁻ + RuH3 → RuH2⁻ + H (X = H)", "ωB97M-V": 1.45, "PBE0-D3(BJ)": 1.55, "r²SCAN-D4": 1.77, "B2GP-PLYP-D3(BJ)": 1.47, "CCSD(T)": 1.5}, {"member": "e⁻ + RuH2F → RuH2⁻ + F (X = F)", "note": "The methods disagree on the spin of RuH2F: in CCSD(T) the quartet, at the anion's structure, is 0.06 eV below the relaxed doublet that is given, in electronic energy. One start of RuH2F rearranged or fell apart, and ended 0.3 eV lower in the search's def2-SVP. The values are for the intact form.", "ωB97M-V": 3.14, "PBE0-D3(BJ)": 3.19, "r²SCAN-D4": 3.5, "B2GP-PLYP-D3(BJ)": 3.12, "CCSD(T)": 3.1}, {"member": "e⁻ + RuH2Cl → RuH2⁻ + Cl (X = Cl)", "note": "One start of RuH2Cl rearranged or fell apart, and ended 0.3 eV lower in the search's def2-SVP. The values are for the intact form.", "ωB97M-V": 2.34, "PBE0-D3(BJ)": 2.51, "r²SCAN-D4": 2.71, "B2GP-PLYP-D3(BJ)": 2.43, "CCSD(T)": 2.33}], "agreement": {"margin": 0.05, "all methods": {"on_each_member's_sign": {"agree": 3, "disagree": 0}, "on_each_pair's_order": {"agree": 3, "disagree": 0}}, "PBE0-D3(BJ) against ωB97M-V": {"on_each_member's_sign": {"agree": 3, "disagree": 0}, "on_each_pair's_order": {"agree": 3, "disagree": 0}, "mean_difference": 0.107, "mean_absolute_difference_as_percent_of_the_mean_size": 4.6, "mean_absolute_difference_in_changes_between_members_as_percent_of_their_mean_size": 7.1}, "r²SCAN-D4 against ωB97M-V": {"on_each_member's_sign": {"agree": 3, "disagree": 0}, "on_each_pair's_order": {"agree": 3, "disagree": 0}, "mean_difference": 0.35, "mean_absolute_difference_as_percent_of_the_mean_size": 15.2, "mean_absolute_difference_in_changes_between_members_as_percent_of_their_mean_size": 3.0}, "B2GP-PLYP-D3(BJ) against ωB97M-V": {"on_each_member's_sign": {"agree": 3, "disagree": 0}, "on_each_pair's_order": {"agree": 3, "disagree": 0}, "mean_difference": 0.03, "mean_absolute_difference_as_percent_of_the_mean_size": 1.9, "mean_absolute_difference_in_changes_between_members_as_percent_of_their_mean_size": 6.5}, "CCSD(T) against ωB97M-V": {"on_each_member's_sign": {"agree": 3, "disagree": 0}, "on_each_pair's_order": {"agree": 3, "disagree": 0}, "mean_difference": 0.0, "mean_absolute_difference_as_percent_of_the_mean_size": 1.4, "mean_absolute_difference_in_changes_between_members_as_percent_of_their_mean_size": 5.3}}}]}